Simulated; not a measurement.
{"reaction": "W(PF3)4 → W(PF3)3 + PF3", "what": "Loss of PF3 from tetrakis(trifluorophosphine)tungsten as a neutral molecule, in the gas", "ligands": {"PF3": "trifluorophosphine"}, "about": "Each species is calculated as one uncharged molecule in vacuum, in its lowest form found, whatever its form in a real solid, liquid or vapour. Molecules are chosen to fill series, and some have never been made.", "series": ["Loss of PF3 from M(PF3)4 as a neutral molecule, in the gas", "Loss of PF3 from W(PF3)ₙ as a neutral molecule, in the gas"], "method": {"program": "The DFT code, in Gaussian basis sets, with all electrons and scalar relativity (X2C).", "structures": "Shapes, conformers and spins were searched with the learned potential OrbMol-v2. The lowest few of each spin were then relaxed in PBE0-D3(BJ), which also gave the harmonic vibrations. That used x2c-TZVPPall on C and H, and the energies' basis on other atoms.", "energies": "Single points on those structures, each with a search for lower electronic states, in x2c-TZVPPall (quadruple zeta from K on) with added diffuse functions, and with no counterpoise correction. Open shells are unrestricted, and so is a singlet where that lowers it. Each species has the spin that is lowest in ωB97M-V, which is the main method. ωB97M(2) is a double hybrid. Its second-order term can fail badly for a partly filled d shell, above all in the first row.", "CCSD(T)": "On restricted Hartree–Fock orbitals, in x2c-TZVPPall, plus MP2's change on going to x2c-QZVPPall with added diffuse functions. Hf to Hg instead have cc-pwCVTZ-PP and cc-pwCVQZ-PP, with core potentials. The valence is correlated, with any shells just under it, and the rest is frozen. It isn't extrapolated to a complete basis.", "thermal_terms": "An ideal gas at 1 bar, of rigid rotors with PBE0-D3(BJ)'s unscaled harmonic vibrations. The entropy of modes under about 100 cm⁻¹ is damped by Grimme's formula. Only one conformer counts, so entropies and free energies of floppy molecules are rough. All the methods share these terms, and the spin–orbit shift.", "charges_and_bond_orders": "Intrinsic charges and spin populations come from the DFT code's own form of intrinsic atomic orbitals, and bond orders are Wiberg–Mayer indices in similar orbitals.", "spin_orbit_coupling": "Its shift is that of self-consistent two-component PBE0, in a triple-zeta basis with spin–orbit core potentials on heavy atoms. A light degenerate radical has its first-order lowering instead, and a free F, Cl or Br atom has its hydride's shift plus that lowering (an atom's from the DFT code's built-in PBE atom)."}, "check_against_measurements": "On 25 measured binding enthalpies of neutral ligands (mostly CO on transition metals, and amines and ethers on group 13), ωB97M-V is off by a mean of 13 kJ/mol (12%), and misses the marks that were set beforehand. Its changes between like molecules are 52% off, and 23 of the 27 clear ones have the right sign. The other methods' mean errors are PBE0-D3(BJ) 14% (a miss), r²SCAN-D4 17% (a miss), ωB97M(2) 27% (a miss), CCSD(T) 9.9% on 18. CCSD(T)'s leaves out 2 cases with a free Cu atom or opposed spins, withheld by a rule made after this check showed that such values can be far off.", "check_of_the_search": "Of 139 random reactions that were searched again, with 2.5 times the effort and other random starts, 0 of 263 species and 2 of 32 saddles came out over 4 kJ/mol lower. The largest fall in a barrier was 41 kJ/mol (13%). The reaction enthalpies moved by a mean of 0.1 kJ/mol (0.04%). That leaves out 1 whose repeat hadn't ended.", "products_less_reactants": {"enthalpy_at_298_K_kJ_per_mol": {"ωB97M-V": 169.1, "PBE0-D3(BJ)": 182.3, "r²SCAN-D4": 182.2, "ωB97M(2)": 176.6, "CCSD(T)": 165.3}, "agreement": "The 5 values agree on its sign. They span 17 kJ/mol, or 10% of ωB97M-V's.", "its_parts_kJ_per_mol": {"ωB97M-V electronic energy": 174.1, "spin–orbit shift": 1.4, "PBE0-D3(BJ) zero-point energy": -5.2, "heating to 298 K": -1.2}, "PBE0-D3(BJ)_entropy_at_298_K_J_per_mol_K": 170, "ωB97M-V_Gibbs_energy_at_1_bar_kJ_per_mol": {"298 K": 118, "500 K": 82, "700 K": 46}, "D3(BJ)_dispersion's_part_of_PBE0's_value_kJ_per_mol": 18.7}, "the_broken_bond_in_PBE0-D3(BJ)": {"ligand": "PF3", "distances_Å": {"W–P": 2.339}, "bond_order": 0.78, "relaxed_force_constant_N_per_m": 183, "ligand's_intrinsic_charge_e": 0.13, "ligand's_Bader_charge_e": -0.15, "electronic_energy_to_part_the_unrelaxed_fragments_kJ_per_mol": 211, "their_relaxation_afterwards_kJ_per_mol": {"the rest": -23, "the ligand": -1}}, "ceilings_on_the_rate": {"method": "A rough ceiling, as no path was searched: the equilibrium constant, times the rate at which the two products would rejoin if every collision of hard spheres 5 Å across did so, and at most kT/h. A barrier to rejoining, a change of spin or the need to line up makes the real rate lower, perhaps by powers of ten. It's the forward rate alone, in the high-pressure limit, so a small molecule at a reactor's pressure can be far slower, and a surface far faster. The rates aren't checked against measurements, and an error of 10 kJ/mol changes one 8-fold at 300 °C. The methods share their entropies, whose error can be tenfold too, and isn't in the spread.", "200 °C": {"log10_of_the_rate_per_s": {"ωB97M-V": 0.1, "PBE0-D3(BJ)": -1.4, "r²SCAN-D4": -1.4, "ωB97M(2)": -0.7, "CCSD(T)": 0.5}, "spread_across_methods_in_powers_of_ten": 1.9, "in_ωB97M-V": {"set_by": "the products' parting", "ΔH_kJ_per_mol": 167, "log10_of_the_prefactor_of_exp(−ΔH/RT)_per_s": 18.5}}, "300 °C": {"log10_of_the_rate_per_s": {"ωB97M-V": 3.4, "PBE0-D3(BJ)": 2.2, "r²SCAN-D4": 2.2, "ωB97M(2)": 2.7, "CCSD(T)": 3.7}, "spread_across_methods_in_powers_of_ten": 1.5, "in_ωB97M-V": {"set_by": "the products' parting", "ΔH_kJ_per_mol": 165, "log10_of_the_prefactor_of_exp(−ΔH/RT)_per_s": 18.4}}, "400 °C": {"log10_of_the_rate_per_s": {"ωB97M-V": 5.7, "PBE0-D3(BJ)": 4.6, "r²SCAN-D4": 4.6, "ωB97M(2)": 5.1, "CCSD(T)": 6.0}, "spread_across_methods_in_powers_of_ten": 1.3, "in_ωB97M-V": {"set_by": "the products' parting", "ΔH_kJ_per_mol": 164, "log10_of_the_prefactor_of_exp(−ΔH/RT)_per_s": 18.3}}}, "species": [{"species": "W(PF3)4", "name": "tetrakis(trifluorophosphine)tungsten", "formula": "F12P4W", "spin": "singlet", "spins_tried": ["singlet", "triplet", "quintet"], "starts_relaxed": {"by the learned potential": 42, "by DFT, until clearly higher": 5}, "in_PBE0-D3(BJ)": {"bonds_to_the_centre": [{"ligand": "PF3", "count": 2, "distances_Å": {"W–P": 2.339}, "bond_order": 0.78, "relaxed_force_constant_N_per_m": 183, "ligand's_intrinsic_charge_e": 0.13}, {"ligand": "PF3", "count": 2, "distances_Å": {"W–P": 2.217}, "bond_order": 1.25, "relaxed_force_constant_N_per_m": 321, "ligand's_intrinsic_charge_e": 0.12}], "angles_degrees": {"P–W–P": [89, 90, 91, 179]}, "centre's_charge_e": {"intrinsic": -0.51, "Bader": 0.71}, "dipole_moment_D": 3.85, "highest_filled_level_eV": -7.22, "orbital_gap_eV": 3.72, "zero_point_energy_kJ_per_mol": 113.6, "entropy_at_298_K_J_per_mol_K": 612, "strongest_harmonic_infrared_bands_[cm⁻¹,km/mol]": [[495, 389], [844, 975], [877, 1274], [925, 418], [970, 227]], "atoms_Å": "W 0.000 0.000 0.000; F -1.696 2.895 -0.566; P -1.807 1.484 0.066; F -2.383 1.914 1.457; F -3.159 1.056 -0.597; F 1.102 3.117 0.206; P 1.387 1.627 0.587; F 2.889 1.613 0.149; F 1.646 1.877 2.120; F 1.806 0.432 -2.743; P 0.371 0.516 -2.124; F -0.359 -0.320 -3.240; F 0.012 1.929 -2.693; F 3.129 -1.149 -0.690; P 1.776 -1.522 -0.031; F 1.575 -2.910 -0.727; F 2.338 -2.051 1.332"}}, {"species": "W(PF3)3", "name": "tris(trifluorophosphine)tungsten", "formula": "F9P3W", "spin": "singlet", "spins_tried": ["singlet", "triplet", "quintet"], "starts_relaxed": {"by the learned potential": 42, "by DFT, until clearly higher": 7}, "in_PBE0-D3(BJ)": {"bonds_to_the_centre": [{"ligand": "PF3", "count": 3, "distances_Å": {"W–P": 2.197}, "bond_order": 1.31, "relaxed_force_constant_N_per_m": 336, "ligand's_intrinsic_charge_e": 0.14}], "angles_degrees": {"P–W–P": [88, 89]}, "centre's_charge_e": {"intrinsic": -0.41, "Bader": 0.63}, "dipole_moment_D": 5.92, "highest_filled_level_eV": -7.06, "orbital_gap_eV": 3.88, "zero_point_energy_kJ_per_mol": 86.0, "entropy_at_298_K_J_per_mol_K": 508, "strongest_harmonic_infrared_bands_[cm⁻¹,km/mol]": [[534, 265], [843, 529], [851, 703], [877, 566], [965, 358]], "atoms_Å": "W 0.000 0.000 0.000; F -2.483 -1.451 1.544; P -2.116 -0.358 0.471; F -3.176 -0.789 -0.591; F -2.961 0.810 1.106; F -1.159 -2.204 -2.202; P -0.013 -1.835 -1.208; F 0.050 -3.229 -0.479; F 1.179 -2.097 -2.203; F -1.769 0.613 -2.747; P -0.644 1.108 -1.784; F -1.186 2.576 -1.614; F 0.417 1.434 -2.901"}}, {"species": "PF3", "name": "phosphorus trifluoride", "formula": "F3P", "smiles": "FP(F)F", "spin": "singlet"}], "run_times": ["search over shapes, conformers and spins, with the learned potential OrbMol-v2, 3 runs (4 to 17 atoms): 13 to 197 s each on 4 vCPUs (AMD EPYC).", "PBE0-D3(BJ) relaxations and vibrations, in the DFT code (17 atoms): 3,439 s on 16 vCPUs (AMD EPYC).", "single points in four functionals, with PBE0's charges and bond orders, in the DFT code (17 atoms): 500 s on 16 vCPUs (AMD EPYC).", "PBE0-D3(BJ) relaxations and vibrations, in the DFT code (13 atoms): 4,413 s on 8 vCPUs (AMD EPYC).", "single points in four functionals, with PBE0's charges and bond orders, in the DFT code (13 atoms): 678 s on 8 vCPUs (AMD EPYC).", "PBE0-D3(BJ) relaxations and vibrations, in the DFT code (4 atoms): 23 s on 4 vCPUs (AMD EPYC).", "single points in four functionals, with PBE0's charges and bond orders, in the DFT code (4 atoms): 13 s on 4 vCPUs (AMD EPYC).", "PBE0 single points without and with spin–orbit coupling, in the DFT code, 2 runs (13 to 17 atoms): 68 to 81 s each on 8 vCPUs (AMD EPYC).", "CCSD(T) in a triple-zeta basis, and MP2 in a quadruple-zeta one, in the DFT code (17 atoms): 72 s on one H200.", "CCSD(T) in a triple-zeta basis, and MP2 in a quadruple-zeta one, in the DFT code (13 atoms): 40 s on one H100.", "PBE0 single points without and with spin–orbit coupling, in the DFT code (4 atoms): 4 s on 4 vCPUs (AMD EPYC).", "CCSD(T) in a triple-zeta basis, and MP2 in a quadruple-zeta one, in the DFT code (4 atoms): 8 s on 4 vCPUs (AMD EPYC).", "PBE0-D3(BJ) single points of the two unrelaxed fragments, in the DFT code (13 atoms): 83 s on 8 vCPUs (AMD EPYC)."]}